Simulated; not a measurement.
{"formula": "NiCr(PO4)2", "space_group": "P1", "property": "refractive index and optical absorption", "method": {"name": "r²SCAN+U by independent particles, moved to HSE06's gap, without excitons, local fields, phonons or spin–orbit coupling", "program": "dft", "known_error": "We have no test on magnets, and in our tests on 54 other crystals with direct gaps over 1.2 eV, it missed the refractive index measured below the gap by 3% on average."}, "notes": ["HSE06 can hold up moments and open a false gap in a compound that is really a metal, as many with one d electron or a mixed valence are.", "The onsets share the error of HSE06's gap. In our tests on 44 magnetic insulators of 3d metals, HSE06 missed the measured gap, mostly an edge of absorption, by 0.7 eV on average, and was usually too wide.", "Coordinates of k are in the reciprocal axes of the conventional cell.", "The remaining notes are on the crystal's structure and ground state.", "In our tests on oxides, the gap in r²SCAN with a U missed measured ones by 0.5 eV on average, and was about as often too wide as too narrow.", "r²SCAN+U can choose the wrong magnetic order, or give one to a crystal that really has none."], "caution": "Some of these results are doubtful; see the notes after them.", "structure": {"cell": {"a": 8.225, "b": 8.237, "c": 8.291, "alpha": 61.83, "beta": 61.97, "gamma": 62.22}, "sites": [["Ni", "1a", 0, 0, 0], ["Ni", "1a", 0.2157, 0.2244, 0.2118], ["Ni", "1a", 0.7209, 0.7197, 0.7082], ["Cr", "1a", 0.3624, 0.358, 0.3541], ["Cr", "1a", 0.5088, 0.4941, 0.5003], ["Cr", "1a", 0.8606, 0.8569, 0.8542], ["P", "1a", 0.1126, 0.8074, 0.4077], ["P", "1a", 0.313, 0.6145, 0.8952], ["P", "1a", 0.4151, 0.1074, 0.8101], ["P", "1a", 0.6159, 0.9079, 0.3039], ["P", "1a", 0.8164, 0.4101, 0.1074], ["P", "1a", 0.9071, 0.3115, 0.6062], ["O", "1a", 0.0245, 0.8332, 0.2656], ["O", "1a", 0.1023, 0.749, 0.9213], ["O", "1a", 0.108, 0.3125, 0.4476], ["O", "1a", 0.1892, 0.9664, 0.343], ["O", "1a", 0.2677, 0.0107, 0.866], ["O", "1a", 0.2763, 0.604, 0.4151], ["O", "1a", 0.3268, 0.4609, 0.0927], ["O", "1a", 0.3618, 0.1891, 0.9604], ["O", "1a", 0.3699, 0.5275, 0.7414], ["O", "1a", 0.414, 0.2661, 0.6054], ["O", "1a", 0.4502, 0.7305, 0.8168], ["O", "1a", 0.456, 0.1052, 0.3091], ["O", "1a", 0.5408, 0.7417, 0.3748], ["O", "1a", 0.6074, 0.4209, 0.2707], ["O", "1a", 0.6243, 0.9672, 0.7782], ["O", "1a", 0.7227, 0.8665, 0.4371], ["O", "1a", 0.7481, 0.3434, 0.5321], ["O", "1a", 0.7526, 0.928, 0.0948], ["O", "1a", 0.7825, 0.6187, 0.9575], ["O", "1a", 0.8423, 0.4613, 0.6934], ["O", "1a", 0.8589, 0.2506, 0.0417], ["O", "1a", 0.9313, 0.101, 0.7495], ["O", "1a", 0.9612, 0.3893, 0.1831], ["O", "1a", 0.9707, 0.782, 0.6159]], "relaxed_in": "r²SCAN+U (U = 2.4 eV on Ni and 1 eV on Cr)", "starting_structure": "a calculated one from the Materials Project"}, "values": {"refractive_index_at_long_wavelengths": 2.4, "electronic_permittivity": 5.78, "refractive_index_at_589_nm": 1.66, "refractive_index_at_589_nm_by_polarisation": {"at 30° from b": 1.59, "at 56° from a": 1.62, "at 61° from b": 1.77}, "birefringence_at_long_wavelengths": 0.408, "birefringence_at_589_nm": 0.173, "abbe_number": null, "onset_of_direct_absorption_at_1_per_μm_eV": 0.97, "onset_above_band_gap_eV": 0.03, "onset_of_direct_absorption_at_10_per_μm_eV": 1.17, "direct_absorption_at_589_nm_per_μm": 16, "efficiency_of_an_ideal_solar_cell_0.5_μm_thick_by_direct_absorption_percent": 30.0}, "ground_state": {"method": "r²SCAN+U", "program": "dft", "energy_above_hull_meV_per_atom": 120, "magnetic_order": "ferrimagnetic"}, "notes_on_the_results": {"notes": ["Every transition is moved up by 0.71 eV, which makes the least direct gap 0.97 eV, as in HSE06. The band gap in HSE06 is 0.94 eV, and without phonons nothing is absorbed between the two.", "The transition across r²SCAN+U's least direct gap, at the zone-boundary point k = (0, 0.5, 0.5), is weak: its Kane energy 2|p|²/m is 0.01 eV, as a mean over polarisations. No transition at that point up to 3.0 eV higher has a mean Kane energy of 1 eV.", "The polarisations' onsets lie close together: their spread, from where one reaches 1 per μm to where all do, is 0.03 eV.", "Up to 8 eV, the mean ε₂, smoothed by 0.1 eV, has peaks of 5.8 at 1.3 eV and 2.1 at 6.0 eV.", "Light of 589 nm lies above the direct gap, so the index there is the real part of a complex one, which we haven't tested and which can change fast with the wavelength. The mean index doesn't rise from 656 nm to 486, where it is 1.83 and 1.52, so it has no Abbe number.", "Sunlight (AM1.5G) offers 51.5 mA/cm² above the band gap of 0.94 eV, of which a film 500 nm thick on a mirror, with no reflection at its front, absorbs 49.9. With only the radiative loss of a perfect absorber with that gap, a film's efficiency would be 30.0%. That is as uncertain as the absorption near the edge.", "The shift exceeds the gap that it corrects, so the strength of the absorption near the edge is uncertain. Where that absorption is strong, the index is uncertain too, even at long wavelengths. In a magnet one shift for all transitions is crude, and those within an ion's own shell, which colour many such crystals, are missing.", "The remaining notes are on the crystal's structure and ground state.", "The crystal's relaxation began in space group R3 with 36 atoms in the primitive cell, and didn't keep that symmetry."]}, "run_times": {"this_property": ["HSE06 single point with band energies, 4 runs (36 atoms, 3×3×3 k-mesh, spin-polarised): from 4.1 min (bands at 7 k-points) to 9.0 min (bands at 15 k-points) on 16 vCPUs (Intel Xeon), summing to 24 min.", "PBEsol+U single point, 6 runs (36 atoms, 8 k-points, spin-polarised): 42 to 69 s each on 4 vCPUs (Intel Xeon), summing to 5.4 min.", "PBEsol+U search for the lowest filling of the orbitals (36 atoms, 8 k-points, spin-polarised, light settings): 7.3 min on 4 vCPUs (Intel Xeon).", "r²SCAN+U single point with independent-particle optics (36 atoms, 120 k-points, 60-point k-mesh for the optics, 264 bands, k·p interpolation between the k-points, spin-polarised): 4.6 min on 16 vCPUs (Intel Xeon).", "r²SCAN+U single point with independent-particle optics (36 atoms, 120 k-points, 1 k-point for the optics, 71 empty bands, spin-polarised): 9.6 min on 16 vCPUs (Intel Xeon).", "Together these used 11 vCPU-hours."]}}